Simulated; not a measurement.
{"formula": "Na2CeI6", "space_group": "R-3", "property": "Bader charges", "method": {"name": "r²SCAN+rVV10, with Bader's analysis of the density", "program": "our DFT code", "known_error": "In our tests on over 100 crystals, our DFT code's and VASP's mean charges of an element differed by 0.01 e in the median, and by about 0.3 e at most, in perchlorates, where our DFT code's match a calculation with all the electrons."}, "notes": ["A Bader charge is not an oxidation state: in a salt it's usually smaller, and in an alloy it also counts how the atoms share the space.", "Our own script averages the atoms' charges, and gives any maximum of the density on a bond between two like atoms of a non-metal or metalloid to those atoms.", "The values leave out spin–orbit coupling.", "The remaining notes are on the crystal's structure and ground state.", "r²SCAN leaves the 4f electron of trivalent Ce at the Fermi level, which can make an insulator a metal. A partly filled 4f shell has several states in r²SCAN, and a calculation can end in one that is up to 0.1 eV per atom above the lowest.", "With spin–orbit coupling a gap in r²SCAN+rVV10 is usually too narrow, so it needn't be nearer the real one than the gap without."], "caution": "The crystal's structure or ground state is in some doubt; see the notes after the results.", "structure": {"cell": {"a": 7.708, "c": 20.717}, "sites": [["Na", "6c", 0, 0, 0.3309], ["Ce", "3a", 0, 0, 0], ["I", "18f", -0.0054, 0.3155, 0.9141]], "relaxed_in": "r²SCAN+rVV10", "starting_structure": "a calculated one, made by putting other elements into a structure from the Materials Project or the Crystallography Open Database and relaxing it with the learned potential PET-OMat"}, "values": {"mean_charges_e": {"Na": 0.86, "Ce": 1.87, "I": -0.6}, "mean_basin_volumes_Å3": {"Na": 10.0, "Ce": 20.3, "I": 52.2}}, "ground_state": {"method": "r²SCAN+rVV10", "program": "our DFT code", "energy_above_hull_meV_per_atom": 26, "magnetic_order": "none"}, "notes_on_the_results": {"notes": ["The remaining notes are on the crystal's structure and ground state.", "At its size, the gap in r²SCAN+rVV10 is typically 20 to 40% too narrow, by our tests, and can be under half the real one.", "Its Ce comes out tetravalent, with no moment, which is doubtful in a compound without N, O, F or Cl: in our tests Ce was trivalent in all 30 such compounds that had a gap and a measured structure, though most of their formulas ask for that. So the real crystal, if it exists, may have moments on Ce, and then a narrower gap or none, whatever the method's usual error."]}, "run_times": {"this_property": ["Our DFT code, r²SCAN+rVV10 single point with Bader charges (9 atoms, 5×5×5 k-mesh): 1.8 min on 4 vCPUs (Intel Xeon)."]}}